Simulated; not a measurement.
{"series": "Exchange of hydroxide, oxide or water for C₃H₄O₄, to give Si(IV) with n × malonate, at a net charge of 0", "what_changes": "the number of ligands, n", "about": "These values are gathered from the members' own records, and the series may have further members that aren't given here. A pair of members is compared in the methods that have both. The methods disagree on it if two put it in opposite orders, each by more than any stated margin, and it's otherwise too close to tell if one is within that margin. Signs are counted likewise. A percentage is null where the mean size is within the margin. Agreement between methods doesn't show that they're right.", "quantities": [{"quantity": "log₁₀ K of exchange, with 12 outer waters", "methods_and_checks": ["Single points in def2-TZVPD and SMD water, with any CCSD(T) in a local approximation (DLPNO) and near its basis limit, on B3LYP-D4's structures and vibrations of the lowest forms that a learned potential proposed, at 25 °C. Any CCSD(T) has ωB97M-V's outer waters. All methods share their arrangements, which scatter by about 6 kJ/mol a solute, so small differences between members may be chance. We found too few measured constants of this sort to check it. As a rough guide, this is the check of our binding constants. Against 553 binding constants that were measured, or follow from measured constants, ωB97M-V's values with 12 outer waters were 2.5 powers of ten off on average (50% of their mean size), with a mean error of +1.8."], "members": [{"member": "n = 1", "note": "[Si(OH)₄] + C₃H₄O₄ ⇌ [Si(C₃H₃O₄)(OH)₃(H₂O)].", "ωB97M-V": -6.3, "PBE0-D3(BJ)": -7.9, "r²SCAN-D4": -7.1}, {"member": "n = 2", "note": "[Si(C₃H₃O₄)(OH)₃(H₂O)] + C₃H₄O₄ ⇌ [Si(C₃H₂O₄)(C₃H₃O₄)(OH)(H₂O)₂] + H₂O.", "ωB97M-V": -1.5, "PBE0-D3(BJ)": -1.8, "r²SCAN-D4": -1.9}], "agreement": {"margin": 0.5, "all methods": {"on_each_member's_sign": {"agree": 2, "disagree": 0}, "on_each_pair's_order": {"agree": 1, "disagree": 0}}, "PBE0-D3(BJ) against ωB97M-V": {"on_each_member's_sign": {"agree": 2, "disagree": 0}, "on_each_pair's_order": {"agree": 1, "disagree": 0}, "mean_difference": -0.95, "mean_absolute_difference_as_percent_of_the_mean_size": 24.4, "mean_absolute_difference_in_changes_between_members_as_percent_of_their_mean_size": 27.1}, "r²SCAN-D4 against ωB97M-V": {"on_each_member's_sign": {"agree": 2, "disagree": 0}, "on_each_pair's_order": {"agree": 1, "disagree": 0}, "mean_difference": -0.6, "mean_absolute_difference_as_percent_of_the_mean_size": 15.4, "mean_absolute_difference_in_changes_between_members_as_percent_of_their_mean_size": 8.3}}}, {"quantity": "log₁₀ K of exchange, with no outer waters", "methods_and_checks": ["Single points in def2-TZVPD and SMD water, with any CCSD(T) in a local approximation (DLPNO) and near its basis limit, on B3LYP-D4's structures and vibrations of the lowest forms that a learned potential proposed, at 25 °C. Each species' form was chosen by ωB97M-V, allowing for outer waters, and so needn't be its lowest without them, or in another method. We found too few measured constants of this sort to check it. As a rough guide, this is the check of our binding constants. Against 553 binding constants that were measured, or follow from measured constants, ωB97M-V's values with no outer waters were 9.3 powers of ten off on average (185% of their mean size), with a mean error of +9.3."], "members": [{"member": "n = 1", "note": "[Si(OH)₄] + C₃H₄O₄ ⇌ [Si(C₃H₃O₄)(OH)₃] + H₂O.", "ωB97M-V": -4.2, "PBE0-D3(BJ)": -4.5, "r²SCAN-D4": -4.4, "LC-ωPBE-D3(BJ)": -4.3, "CCSD(T)": -4.1}, {"member": "n = 2", "note": "[Si(C₃H₃O₄)(OH)₃] + C₃H₄O₄ ⇌ [Si(C₃H₂O₄)(C₃H₃O₄)(OH)(H₂O)₂].", "ωB97M-V": -10.0, "PBE0-D3(BJ)": -9.6, "r²SCAN-D4": -8.7, "LC-ωPBE-D3(BJ)": -9.5, "CCSD(T)": -11.9}], "agreement": {"margin": 0.5, "all methods": {"on_each_member's_sign": {"agree": 2, "disagree": 0}, "on_each_pair's_order": {"agree": 1, "disagree": 0}}, "PBE0-D3(BJ) against ωB97M-V": {"on_each_member's_sign": {"agree": 2, "disagree": 0}, "on_each_pair's_order": {"agree": 1, "disagree": 0}, "mean_difference": 0.05, "mean_absolute_difference_as_percent_of_the_mean_size": 4.9, "mean_absolute_difference_in_changes_between_members_as_percent_of_their_mean_size": 12.1}, "r²SCAN-D4 against ωB97M-V": {"on_each_member's_sign": {"agree": 2, "disagree": 0}, "on_each_pair's_order": {"agree": 1, "disagree": 0}, "mean_difference": 0.55, "mean_absolute_difference_as_percent_of_the_mean_size": 10.6, "mean_absolute_difference_in_changes_between_members_as_percent_of_their_mean_size": 25.9}, "LC-ωPBE-D3(BJ) against ωB97M-V": {"on_each_member's_sign": {"agree": 2, "disagree": 0}, "on_each_pair's_order": {"agree": 1, "disagree": 0}, "mean_difference": 0.2, "mean_absolute_difference_as_percent_of_the_mean_size": 4.2, "mean_absolute_difference_in_changes_between_members_as_percent_of_their_mean_size": 10.3}, "CCSD(T) against ωB97M-V": {"on_each_member's_sign": {"agree": 2, "disagree": 0}, "on_each_pair's_order": {"agree": 1, "disagree": 0}, "mean_difference": -0.9, "mean_absolute_difference_as_percent_of_the_mean_size": 14.1, "mean_absolute_difference_in_changes_between_members_as_percent_of_their_mean_size": 34.5}}}, {"quantity": "the product's shortest bond from the centre to that ligand, in Å", "methods_and_checks": ["B3LYP-D4 in C-PCM water, with no outer waters. Each species' form was chosen by ωB97M-V, allowing for outer waters, and so needn't be its lowest without them, or in another method."], "members": [{"member": "n = 1", "note": "In [Si(C₃H₃O₄)(OH)₃].", "B3LYP-D4": 1.679}, {"member": "n = 2", "note": "In [Si(C₃H₂O₄)(C₃H₃O₄)(OH)(H₂O)₂].", "B3LYP-D4": 1.75}]}]}